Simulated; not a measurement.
{"formula": "Pd3Ga", "space_group": "Cmcm", "property": "plasma frequency and Fermi velocity", "method": {"name": "r²SCAN", "program": "The DFT code and BoltzTraP2 26.3.1", "known_error": "In our tests on 28 metals, its plasma frequencies missed the measured ones by 13% in the median and were mostly too high, most of all in the magnets Fe and FeSn, at 1.7 and 2.6 times the measured."}, "notes": ["BoltzTraP2 interpolated the bands from 339 irreducible k-points. The sums over the Fermi surface are at 300 K, without spin–orbit coupling. The plasma frequency is Drude's, unscreened. All electrons are taken to have one mean free path λ, which isn't calculated. Correlations that make electrons heavier are left out."], "caution": "The crystal's structure or ground state is in some doubt; see the notes after the results.", "structure": {"cell": {"a": 2.883, "b": 10.586, "c": 7.734}, "sites": [["Pd", "4c", 0, 0.0401, 0.25], ["Pd", "8f", 0, 0.3682, 0.0469], ["Ga", "4c", 0, 0.7397, 0.25]], "relaxed_in": "r²SCAN", "starting_structure": "a calculated one from the Alexandria database"}, "values": {"plasma_frequency_eV": 5.62, "rms_fermi_velocity_1e5_m_per_s": 6.59, "resistivity_times_mean_free_path_1e-16_ohm_m2": 10.9, "lowest_plasma_frequency_eV": 4.95, "highest_plasma_frequency_eV": 6.28, "resistivity_times_mean_free_path_along_best_axis_1e-16_ohm_m2": 7.91, "resistivity_times_mean_free_path_along_worst_axis_1e-16_ohm_m2": 15.0}, "ground_state": {"method": "r²SCAN", "program": "dft", "energy_above_hull_meV_per_atom": 20, "magnetic_order": "none"}, "notes_on_the_results": {"notes": ["The plasma frequency is 6.28 eV along a, 5.56 along c and 4.95 along b, with a root mean square of 5.62. On their own k-mesh, these sums have 0.41 states per eV and atom at the Fermi level.", "The resistivity times λ is 7.91 × 10⁻¹⁶ Ω m² along a, 12.2 along c and 15.0 along b, with a harmonic mean of 10.9.", "The remaining notes are on the crystal's structure and ground state.", "Another structure of this formula, one built by analogy with a form of Pt₃Ga, in space group P4/mbm, lies 5 meV per atom below the crystal."]}, "run_times": {"this_property": ["r²SCAN single point with band energies (8 atoms, 432 k-points, bands at 134 k-points): 38 s on 4 vCPUs (Intel Xeon).", "r²SCAN single point with band energies, 2 runs (8 atoms, 432 k-points): 14 s (bands at 339 k-points) and 14 s (bands at 320 k-points) on 16 vCPUs (Intel Xeon).", "BoltzTraP2, band interpolation and Boltzmann transport, 2 runs (8 atoms, 6 bands): 10 s (339 irreducible k-points) and 11 s (134 irreducible k-points) on 4 vCPUs (AMD EPYC).", "Together these used 11 vCPU-minutes."]}}